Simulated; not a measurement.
{"formula": "BaMg4Sn8", "space_group": "I4/mmm", "property": "orbital make-up of the electronic states", "method": {"name": "r²SCAN, with Löwdin's projections of the states", "program": "our DFT code", "known_error": "In our tests on 61 crystals, our DFT code and VASP agreed within 0.05 eV on a centre and 1 point on a share nine times in ten, but another choice of orbitals often changes a share by 10 to 60% of itself, and typically moves a centre by 0.1 eV, or by 0.3 for an early metal's d and 0.7 for a metal's p."}, "notes": ["Our DFT code projects the states on free atoms' orbitals, made orthogonal by Löwdin's method, and our own script averages over energy, so counts and shares are approximate.", "A shell's centre is the mean energy of the middle 80% of its filled states, over all its element's atoms, and its marks are the means around their 10% and 90% points. Its count includes its share of the bonds, so a formally empty shell has one too.", "Energies are from the Fermi level, and states are counted down to −17 eV. A shell may have gaps between its marks, so its centre is a mean and needn't be a level. Weight in a distant band can pull a mark far out, and the centre too.", "Densities of states are of both spins, and are converged to about 5%, except beside narrow peaks and in dips. Those at the Fermi level are averaged over about 0.1 eV, so beside a steep edge they take in its tail.", "The rest of the states lies in shells that aren't named, such as most elements' outer s, or in no orbital, as between the atoms. Most metals' empty p shells aren't projected on, so their neighbours' counts and shares take in part of that weight.", "The empty d shell of Ba is projected on for the shares, and not for the counts.", "The d shell of Ba is wide enough to take in part of the neighbours' states, so its weight at the Fermi level can be too high.", "These states are calculated without spin–orbit coupling, which would split Ba 5p and Sn 5p.", "The remaining notes are on the crystal's structure and ground state.", "r²SCAN puts grey tin, the reference for Sn, about 0.1 eV per atom too far below white tin, the metal (against the real difference in Mehl et al., arXiv:2010.07168). So a metal's formation energy can be about 0.1 eV too high for each Sn atom, as our fit to measured intermetallics also finds, with a wide scatter. That changes its energy above the hull only where elemental Sn is a competing phase."], "structure": {"cell": {"a": 10.505, "c": 6.295}, "sites": [["Ba", "2a", 0, 0, 0], ["Mg", "8f", 0.25, 0.25, 0.25], ["Sn", "8i", 0.348, 0, 0], ["Sn", "8j", 0.282, 0.5, 0]], "relaxed_in": "r²SCAN", "starting_structure": "a calculated one from the Alexandria database"}, "values": {"filled_shells": {"Ba 5p": {"electrons_per_atom": 6.0, "centre_eV": -14.3, "lower_mark_eV": -14.3, "upper_mark_eV": -14.1}, "Sn 5s": {"electrons_per_atom": 1.8, "centre_eV": -6.94, "lower_mark_eV": -9.7, "upper_mark_eV": -1.9}, "Sn 5p": {"electrons_per_atom": 2.9, "centre_eV": -3.0, "lower_mark_eV": -7.4, "upper_mark_eV": -0.6}}, "states_at_the_fermi_level_per_eV_per_atom": 0.49, "mean_states_per_eV_per_atom_in_ranges_from_the_fermi_level": {"−1.5 to 0 eV": 0.41, "−0.3 to 0 eV": 0.46, "0 to 0.3 eV": 0.45, "0 to 1.5 eV": 0.56}, "shares_at_the_fermi_level_percent": {"Sn 5p": 58, "Sn 5s": 13, "Ba 5d": 9, "the rest": 20}, "states_at_the_fermi_level_per_eV_per_atom_of_its_element": {"Ba 5d": 0.59, "Sn 5s": 0.099, "Sn 5p": 0.46}}, "ground_state": {"method": "r²SCAN", "program": "our DFT code", "energy_above_hull_meV_per_atom": 170, "magnetic_order": "none"}, "notes_on_the_results": {"notes": ["Within 1.5 eV of the Fermi level the density of states, per eV and atom and averaged over about 0.1 eV, is highest (0.65) at +0.60 eV. Within 1.5 eV of the Fermi level it is lowest (0.36) at −0.70 eV."]}, "run_times": {"this_property": ["Our DFT code, r²SCAN single point with density of states, 2 runs (13 atoms, 7×7×7 k-mesh, 12×12×12 k-mesh for the density of states): 30 to 39 s each on 16 vCPUs (AMD EPYC).", "Of these, the runs added for the analysis of the shells (methods run: r²SCAN) used 10 vCPU-minutes.", "Of these, the runs added for the analysis of the Fermi level (methods run: r²SCAN) used 8.0 vCPU-minutes.", "A calculation may also rest on runs that weren't added for it."]}}